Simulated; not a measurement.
{"defect": "one of the stack's own Ge–Ge bonds", "passivant": "2 H", "place": "1.1 Å into the Ge from interface 1, Ge(001) under GeO₂", "stack": "GeO₂ on Ge(001)", "series": ["the passivants of one bond (at Ge89–Ge96, one of the stack's own Ge–Ge bonds) in a stack of GeO₂ on Ge(001), by the passivant"], "model": "The clean cell has 193 atoms and is 11.4 × 11.4 Å in the plane. It repeats 18 Å of Ge and 11 Å of amorphous GeO₂, with no vacuum. In the plane the Ge has r²SCAN's lattice constant (a = 5.677 Å). The film is one small, fully bonded network of about 3.6 g/cm³, which stands in for the glass. The channel's atoms with one, two and three bonds to O number 4, 4 and 0 at interface 1, and 1, 4 and 3 at interface 2. The cell is one of 48 networks that were annealed by switching bonds under a model of springs, with six H atoms on chosen sorts of site. The learned potential PET-MAD relaxed the lowest, and r²SCAN chose among eight for a low energy, a clean gap, a small field in the channel and a usual density. The cell was aged until 47 anneals and pushes with PET-MAD proposed nothing that r²SCAN put 0.01 eV lower. r²SCAN then relaxed its atoms and its period. A real interface has many local structures, and this is only one.", "method": "Plane-wave PAW DFT in our DFT code, with waves that fade out about a cutoff of 510 eV and end at 561, the one k-point (¼, ¼, ¼) and 0.01 eV of Gaussian smearing. The meta-GGA r²SCAN and the screened hybrid HSE06 each relaxed all the atoms, at a fixed lattice. The learned potential PET-MAD, which knows no charge, relaxed 44 starts of the bare defect and 54 with the passivant, and proposed their forms. Rough neutral single points, and then the relaxed states' orbitals, suggested which charges could be stable with the Fermi level between about -1.6 and 1.6 eV on HSE06's scale below. No charge past ±4 was tried, nor past ±2 in a cell that differs from the clean one only by an O atom or an added H. r²SCAN relaxed the likeliest forms, and any that were built by rule, with the charge +2, +1 or 0 when bare and +2, +1 or 0 with the passivant. In each charge that the bare defect or the passivated one held, it also relaxed any new form among the lowest two that another learned potential found from those forms and 32 or more distortions. For the bare and the passivated defect that search had two rounds, whose starts and forms are counted together, repeats included. The second had more and other distortions, and handed up to twice as many forms to r²SCAN. HSE06 relaxed the lowest of them, and further starts. Each charge's lowest state was then solved again with a free spin and a search for lower electronic states. A charge counts only if it stays at the defect, and its periodic images are removed by this study's own solution of Komsa and Pasquarello's model for layered dielectrics. The single points are only of the charges that HSE06 holds. So small a cell can't show a shallow level. A layer's band edges are calculated apart, in the same functional on a k-mesh, and lined up by the potential at its inner atoms. They are the bulk material's, and lack a thin layer's confinement, though a monolayer's are those of the lone sheet. A crystal's have r²SCAN's shift from spin–orbit coupling, which nothing else has, and a glass's lie in the tails of its bands. No energy has vibrations or temperature.", "known_errors": "Against 10 measured activation energies of H₂'s reaction with dangling bonds and of the H's loss, with zero-point terms, HSE06 was 0.35 eV off on average (16% of their size). That missed our marks, but beat predicting no change between like cases. The others' mean misses were: HISS 0.36 eV (17%), r²SCAN 0.39 eV (18%). At the Si and Ge of a channel, its barriers counted from H₂ in the gas were on average 0.33 eV too low (21%), and its energies to free an H atom 0.48 eV too high (18%). Some of the measured barriers count from H₂ dissolved in the oxide, which could move that first error by 0.1 eV (6%) either way. Those are all in Si, SiGe, SiC or SiO₂, and no other material's, passivant's or step's energy was checked. r²SCAN's anharmonic X–H stretches were on average 2.6% from 12 measured ones, some of them on free surfaces. That failed our check, as it did no better between like cases than predicting no change. Against 10 measured levels of dangling bonds at Si and SiC under SiO₂, HSE06 was 0.58 eV off on average (28% of the gap). That failed our check, as it did no better between like cases than predicting no change. On Si its +1/0 levels were on average 0.31 eV too low (28%), and its 0/−1 levels 0.13 eV too high (12%). On SiC those of a C adatom over a second-layer C, which may not be the measured centre, were 2.01 eV too high (62%). Against 46 measured levels of main-group defects in bulk crystals, placed in the middle of such stacks' channels, HSE06 gave a value for 43, and was 0.13 eV off on average (7% of the gap). That missed our marks, but beat predicting no change between like cases. Against 24 measured levels of transition metals placed likewise, HSE06 was 0.18 eV off on average (13% of the gap). That passed our check. Against 9 measured levels in insulators, which are less surely assigned, HSE06 gave a value for 7, and was 0.54 eV off on average (8% of the insulator's calculated gap), mostly too low. That missed our marks, but beat predicting no change between like cases. Against 36 measured valence offsets at insulators, HSE06 was 0.73 eV off on average (36% of their size), mostly too low. That missed our marks, but beat predicting no change between like cases. HSE06's isotropic hyperfine couplings were a median of 22% from 9 measured ones. That missed our marks, but beat predicting no change between like cases. This stack's HSE06 barrier for holes from Ge into amorphous GeO₂, as a mean over its interfaces, is 0.64 eV (16%) under the median of 3 laboratories' measurements, which span 0.9 eV. A 4×4 k-mesh moved r²SCAN's formation energies of seven defects by up to 0.03 eV (about 1%) in a stack on Si that is 12 Å wide, and a Si vacancy's by 0.18 eV (about 5%) in one of 11 Å. The search for forms had one round unless the method says two, and it can miss a lower one, above all in a glass. After one round, a harder search put some charge over 0.1 eV lower in r²SCAN in 18 of 70 random defects, by 0.55 eV on average (19% of those formation energies) and up to 1.3. After two, a third round did so in 8 of 50 others, by 0.47 eV on average (23% of those formation energies) and up to 1.0. A state with fewer than two unpaired electrons had our DFT code's light search for lower electronic states, and its standard one lowered none of 180 such states. In 139 defects, VASP's r²SCAN levels on the same structures differed by 0.02 eV on average (0.8% of the first layer's HSE06 gap). In 73 cases drawn at random, a wider search from another seed found a passivated form over 0.1 eV lower in r²SCAN for 21, by up to 3.44 eV (74% of its binding energy). In 69 cases, VASP's r²SCAN binding energy on the same structures differed by 0.03 eV on average (0.5%).", "notes": ["In HSE06's charge +2 the passivant has left the defect's own atoms, and bonds to O134 and O192.", "In HSE06's charge +1 the passivant has left the defect's own atoms, and bonds to O134 and O192.", "The lone interstitial: In HSE06's charge +1 it brings the new bonds Ge50–H194 and Ge58–H194. In HSE06's charge −1 it brings the new bond Ge58–H194.", "Bare: Other charges were tried only in r²SCAN, which gave none that HSE06 took up. This cell can't show a shallow level.", "With the passivant: In charge +2 it lies 0.0 Å into the amorphous GeO₂ from interface 1, Ge(001) under GeO₂.", "With the passivant: In charge +1 it lies 0.0 Å into the Ge from interface 1, Ge(001) under GeO₂.", "With the passivant: At a level outside the gap of Ge, one of the two charges would in time give its carrier to those bands. It stays at the defect here, since this thin cell's gap is wider or its own atoms hold it."], "conventions": "Edges, levels and orbitals count from each functional's own valence edge of Ge, where that layer comes nearest to the bare defect, though a lone interstitial inside that layer counts from the edge at its own place. A built-in field makes that edge vary with depth, which moves any energy that changes the charge. A binding energy is what it takes to remove the passivant, and a reaction energy is negative where passivation gives energy off. An energy at an edge or at mid-gap has the Fermi level there in Ge, and each defect in its lowest held charge. Atoms keep their numbers in the clean stack, added ones follow those, and z runs across the layers. Each near atom is at its periodic image nearest the defect, so a bond may cross the cell's edge. An IAO charge is an atom's charge in our DFT code's intrinsic atomic orbitals.", "band_edges_eV": {"HSE06": {"Ge": {"valence": 0.0, "conduction": 0.67}, "amorphous GeO₂": {"valence": -3.55, "conduction": 1.64}}, "HISS": {"Ge": {"valence": 0.0, "conduction": 0.93}, "amorphous GeO₂": {"valence": -4.05, "conduction": 2.23}}, "TASK": {"Ge": {"valence": 0.0, "conduction": 0.73}, "amorphous GeO₂": {"valence": -3.13, "conduction": 2.1}}, "r²SCAN": {"Ge": {"valence": 0.0, "conduction": 0.26}, "amorphous GeO₂": {"valence": -2.88, "conduction": 1.06}}, "G₀W₀ from HSE06, in the bulk crystal, on HSE06's scale, with no like correction to the defect's levels": {"known_error": "G₀W₀'s edges aren't shown to be better than the hybrids'.", "Ge": {"conduction": 0.27}}}, "binding_energy_eV": {"against 2 free H atoms": {"with both in charge 0": {"HSE06": 4.04, "HISS": 4.16, "r²SCAN": 4.23}, "at the valence edge": {"HSE06": 4.43, "HISS": 4.63, "r²SCAN": 4.23}, "at mid-gap": {"HSE06": 4.04, "HISS": 4.16, "r²SCAN": 4.23}, "at the conduction edge": {"HSE06": 4.04, "HISS": 4.16, "r²SCAN": 4.23}}, "against 2 separate atoms of interstitial H, as found at one place 6.3 Å into the Ge": {"at the valence edge, where HSE06 gives that the charge +1": {"HSE06": 2.43, "r²SCAN": 2.32}, "at mid-gap, where HSE06 gives that the charge −1": {"HSE06": 2.7, "r²SCAN": 2.58}, "at the conduction edge, where HSE06 gives that the charge −1": {"HSE06": 2.03, "r²SCAN": 2.46}}}, "reaction_energy_at_mid-gap_eV": {"exchanging atoms with H₂ molecules": {"HSE06": 0.49, "HISS": 0.36, "r²SCAN": 0.44}}, "effect on the gap of Ge": {"bare, it is neutral across the gap; with the passivant, it has a deep level in the gap": ["HSE06", "HISS"], "bare, it is neutral across the gap; with the passivant, it is neutral across the gap": ["TASK", "r²SCAN"]}, "lowest_held_charges_as_the_Fermi_level_rises_through_that_gap": {"bare": {"HSE06": ["0"], "HISS": ["0"], "TASK": ["0"], "r²SCAN": ["0"]}, "passivated": {"HSE06": ["+2", "0"], "HISS": ["+2", "0"], "TASK": ["0"], "r²SCAN": ["0"]}}, "charge_transition_levels_eV": {"bare": "No deep level was found.", "passivated": {"+2/0": {"HSE06": 0.19, "HISS": 0.23, "TASK": -0.36, "r²SCAN": -0.04}, "+1/0, which are never the lowest together in HSE06": {"HSE06": -0.04, "HISS": -0.22, "TASK": -0.97}}}, "agreement_of_the_functionals": {"spread_of_the_binding_energy_at_mid-gap": "0.19 eV, or 5% of HSE06's binding energy", "all_give_the_reaction_with_the_elements_one_sign": true}, "bare_at_mid-gap_in_HSE06": [{"charge": "0", "net_spin_moment_mu_B": 0, "atoms": [{"atom": "Ge89", "bonds_angstrom": {"O192": 1.785, "Ge86": 2.424, "Ge83": 2.46, "Ge96": 2.509}, "bond_angles_degrees": [100.8, 104.0, 106.2, 109.0, 111.3, 124.4], "iao_charge": 0.46, "iao_charge_in_the_clean_stack": 0.46}, {"atom": "Ge96", "bonds_angstrom": {"O150": 1.779, "Ge87": 2.42, "Ge88": 2.441, "Ge89": 2.509}, "bond_angles_degrees": [100.0, 106.4, 106.5, 109.4, 114.4, 119.0], "iao_charge": 0.45, "iao_charge_in_the_clean_stack": 0.45}], "distances_across_the_defect_angstrom": {"Ge89–Ge96": 2.51}, "largest_move_of_a_host_atom_angstrom": {"within 5 Å": 0.01, "beyond": 0.0}, "included_correction_for_periodic_images_eV": 0.0}], "passivated_in_HSE06": [{"charge": "+2", "net_spin_moment_mu_B": 0, "atoms": [{"atom": "H194", "bonds_angstrom": {"O134": 0.987}, "iao_charge": 0.41}, {"atom": "H195", "bonds_angstrom": {"O192": 1.007}, "iao_charge": 0.4}, {"atom": "Ge89", "bonds_angstrom": {"O192": 1.998, "Ge86": 2.428, "Ge83": 2.467, "Ge96": 2.507}, "bond_angles_degrees": [98.5, 101.9, 107.3, 109.3, 111.7, 127.0], "iao_charge": 0.34, "iao_charge_in_the_clean_stack": 0.46}, {"atom": "Ge96", "bonds_angstrom": {"O150": 1.785, "Ge87": 2.416, "Ge88": 2.444, "Ge89": 2.507}, "bond_angles_degrees": [100.2, 104.1, 104.4, 106.9, 115.8, 123.5], "iao_charge": 0.47, "iao_charge_in_the_clean_stack": 0.45}], "distances_across_the_defect_angstrom": {"Ge89–Ge96": 2.51}, "new_bonds_angstrom": {"O134–H194": 0.99, "O192–H195": 1.01}, "largest_move_of_a_host_atom_angstrom": {"within 5 Å": 0.44}, "included_correction_for_periodic_images_eV": 0.34}, {"charge": "+1", "net_spin_moment_mu_B": 1, "atoms": [{"atom": "H194", "bonds_angstrom": {"O134": 0.989}, "iao_charge": 0.4}, {"atom": "H195", "bonds_angstrom": {"O192": 1.002}, "iao_charge": 0.4}, {"atom": "Ge89", "bonds_angstrom": {"O192": 2.023, "Ge86": 2.432, "Ge83": 2.476, "Ge96": 2.514}, "bond_angles_degrees": [97.1, 100.4, 108.0, 108.8, 114.2, 126.6], "iao_charge": 0.32, "iao_charge_in_the_clean_stack": 0.46}, {"atom": "Ge96", "bonds_angstrom": {"O150": 1.782, "Ge87": 2.42, "Ge88": 2.443, "Ge89": 2.514}, "bond_angles_degrees": [100.4, 105.3, 105.9, 106.2, 115.7, 122.1], "iao_charge": 0.47, "iao_charge_in_the_clean_stack": 0.45}], "distances_across_the_defect_angstrom": {"Ge89–Ge96": 2.51}, "new_bonds_angstrom": {"O134–H194": 0.99, "O192–H195": 1.0}, "largest_move_of_a_host_atom_angstrom": {"within 5 Å": 0.61, "beyond": 0.63}, "hirshfeld_spins": {"Ge92": 0.23, "Ge84": 0.12, "O145": 0.1, "Ge83": 0.09}, "hyperfine_couplings_MHz": [{"atom": "Ge92", "isotope": "Ge-73", "isotropic": -389.1, "principal_values": [-401.3, -383.6, -382.4]}, {"atom": "O145", "isotope": "O-17", "isotropic": -127.0, "principal_values": [-158.1, -111.8, -111.2]}, {"atom": "Ge84", "isotope": "Ge-73", "isotropic": -78.3, "principal_values": [-88.3, -74.2, -72.3]}, {"atom": "Ge83", "isotope": "Ge-73", "isotropic": -76.0, "principal_values": [-82.5, -74.0, -71.5]}], "included_correction_for_periodic_images_eV": 0.08}, {"charge": "0", "net_spin_moment_mu_B": 0, "atoms": [{"atom": "H194", "bonds_angstrom": {"Ge96": 1.537}, "iao_charge": -0.12}, {"atom": "H195", "bonds_angstrom": {"Ge89": 1.528}, "iao_charge": -0.05}, {"atom": "Ge89", "bonds_angstrom": {"H195": 1.528, "O192": 1.789, "Ge86": 2.409, "Ge83": 2.454}, "bond_angles_degrees": [101.2, 104.7, 105.6, 109.4, 111.3, 124.1], "iao_charge": 0.56, "iao_charge_in_the_clean_stack": 0.46}, {"atom": "Ge96", "bonds_angstrom": {"H194": 1.537, "O150": 1.77, "Ge87": 2.392, "Ge88": 2.411}, "bond_angles_degrees": [98.4, 102.8, 103.1, 106.4, 119.3, 124.1], "iao_charge": 0.57, "iao_charge_in_the_clean_stack": 0.45}], "distances_across_the_defect_angstrom": {"Ge89–Ge96": 3.9}, "new_bonds_angstrom": {"Ge89–H195": 1.53, "Ge96–H194": 1.54}, "broken_bonds_angstrom": {"Ge89–Ge96": 3.9}, "largest_move_of_a_host_atom_angstrom": {"within 5 Å": 1.11, "beyond": 0.08}, "included_correction_for_periodic_images_eV": 0.0, "near_atoms_angstrom": {"Ge89": [0.78, 0.91, 0.08], "H194": [-0.74, -0.9, -0.32], "O192": [0.65, 1.52], "Ge83": [2.01, -0.88, -1.07], "Ge86": [-0.77, 1.99, -1.41], "Ge96": [-1.89, -1.92, -0.28], "H195": [1.85, 1.91], "Ge131": [0.15, 0.11, 3.12], "O150": [-2.5, -1.91, 1.39], "O141": [1.57, -0.9, 2.92], "Ge75": [0.67, -2.28, -2.63], "Ge78": [-2.21, 0.62, -2.82], "Ge87": [-3.63, -0.82, -1.49], "Ge122": [-1.68, -2.28, 2.87], "O156": [-0.18, -3.15, 2.54], "Ge88": [-0.74, -3.78, -1.28], "Ge74": [3.47, 0.56, -2.53], "O158": [3.09, 3.23, 1.63], "O134": [4.43, 0.42, 2.49], "Ge90": [3.84, 3.76, 0.12], "Ge81": [2.11, 4.81, -1.32], "Ge82": [4.99, 1.96, -1.14], "Ge115": [3.11, 3.69, 3.3]}}], "hydrogen's_vibrations_in_r²SCAN": {"charge": "0", "stretches_with_only_that_bond's_atoms_moving_per_cm": [{"bond": "Ge89–H195", "length_angstrom": 1.526, "with_H": {"harmonic": 2145, "anharmonic_fundamental": 2078}, "with_D": {"harmonic": 1528, "anharmonic_fundamental": 1494}}], "harmonic_modes_of_its_H_with_all_other_atoms_held_per_cm": [527, 560, 690, 725, 2092, 2133], "their_zero_point_energy_eV": {"H": 0.417, "D": 0.295}}, "higher_forms_with_the_passivant": {"charge +2": {"r²SCAN": [{"eV_higher": 0.29, "net_spin_moment_mu_B": 0, "new_bonds_angstrom": {"O141–H194": 1.04, "O182–H195": 1.0}}, {"eV_higher": 0.32, "net_spin_moment_mu_B": 0, "new_bonds_angstrom": {"O156–H195": 1.02, "O192–H194": 1.02}}, {"eV_higher": 0.41, "net_spin_moment_mu_B": 0, "new_bonds_angstrom": {"O150–H194": 1.0, "O192–H195": 1.02}}, {"eV_higher": 0.52, "net_spin_moment_mu_B": 0, "new_bonds_angstrom": {"O134–H195": 0.99, "O156–H194": 1.02}}]}, "charge 0": {"HSE06": [{"eV_higher": 0.22, "net_spin_moment_mu_B": 0, "new_bonds_angstrom": {"Ge89–Ge131": 2.53, "Ge96–H194": 1.56, "O192–H195": 0.98}, "broken_bonds_angstrom": {"Ge89–Ge96": 3.75, "Ge131–O192": 3.41}}], "r²SCAN": [{"eV_higher": 0.04, "net_spin_moment_mu_B": 0, "new_bonds_angstrom": {"Ge89–H195": 1.53, "Ge96–H194": 1.53}, "broken_bonds_angstrom": {"Ge89–Ge96": 4.61}}, {"eV_higher": 0.2, "net_spin_moment_mu_B": 0, "new_bonds_angstrom": {"Ge89–Ge131": 2.52, "Ge96–H194": 1.56, "O192–H195": 0.98}, "broken_bonds_angstrom": {"Ge89–Ge96": 3.74, "Ge131–O192": 3.39}}, {"eV_higher": 0.32, "net_spin_moment_mu_B": 0, "new_bonds_angstrom": {"Ge89–H195": 1.53, "O150–H194": 1.01}, "broken_bonds_angstrom": {"Ge89–Ge96": 5.04}}, {"eV_higher": 0.46, "net_spin_moment_mu_B": 0, "new_bonds_angstrom": {"Ge96–H195": 1.53, "O158–H194": 1.02}, "broken_bonds_angstrom": {"Ge89–Ge96": 4.24}}, {"eV_higher": 0.79, "net_spin_moment_mu_B": 0, "new_bonds_angstrom": {"Ge89–H194": 1.52, "O192–H195": 1.01}, "broken_bonds_angstrom": {"Ge89–Ge96": 3.56}}, {"eV_higher": 1.54, "net_spin_moment_mu_B": 0, "new_bonds_angstrom": {"Ge87–Ge88": 2.66, "Ge89–H194": 1.53, "Ge93–Ge96": 2.4, "Ge96–H195": 1.52}, "broken_bonds_angstrom": {"Ge87–Ge93": 3.93, "Ge88–Ge96": 4.16, "Ge89–Ge96": 4.1}}]}}, "charges_tried_and_not_held_with_the_passivant": {"r²SCAN": {"+1": "a hole lay in the stack's own filled states, wholly or in part"}}, "run_times": ["r²SCAN relaxation in our DFT code, 37 runs (193 to 194 atoms): 119 to 2,552 s each on 16 vCPUs (AMD EPYC, AMD EPYC 9755, Intel Xeon).", "search of the defect's forms with the learned potential PET-MAD, 6 runs (193 to 195 atoms): 108 to 332 s each on 16 vCPUs (AMD EPYC, Intel Xeon).", "r²SCAN single point with a search for lower states in our DFT code, 7 runs (193 to 194 atoms): 159 to 633 s each on 16 vCPUs (AMD EPYC, Intel Xeon, Intel Xeon Platinum 8488C).", "r²SCAN rough single points on the proposed forms in our DFT code, 11 runs (193 to 195 atoms): 46 to 159 s each on 16 vCPUs (AMD EPYC, AMD EPYC 9755, Intel Xeon, Intel Xeon 6975P-C).", "relaxations with a learned potential, and not DFT, 11 runs (193 to 195 atoms): 5 to 12 s each on one shared H100.", "HSE06 relaxation in our DFT code, 6 runs (193 to 194 atoms): 305 to 1,253 s each on 32 vCPUs (AMD EPYC, AMD EPYC 9755, Intel Xeon).", "HSE06 single point with a search for lower states in our DFT code (193 atoms): 48 s on one H200.", "HSE06 single point with a search for lower states in our DFT code (193 atoms): 1,381 s on 32 vCPUs (AMD EPYC 9755).", "HISS single point with a search for lower states in our DFT code (193 atoms): 892 s on 32 vCPUs (AMD EPYC).", "HISS single point with a search for lower states in our DFT code (193 atoms): 60 s on one H200.", "TASK single point with a search for lower states in our DFT code, 2 runs (193 atoms): 150 to 205 s each on 16 vCPUs (AMD EPYC).", "r²SCAN relaxation in our DFT code, 22 runs (193 to 195 atoms): 11 to 23 s each on one H100.", "r²SCAN single point with a search for lower states in our DFT code, 2 runs (195 atoms): 13 s each on one H100.", "HSE06 relaxation in our DFT code, 7 runs (194 to 195 atoms): 18 to 55 s each on one H100.", "HSE06 single point with a search for lower states in our DFT code, 6 runs (194 to 195 atoms): 42 to 47 s each on one H100.", "HISS single point with a search for lower states in our DFT code, 3 runs (195 atoms): 56 to 59 s each on one H100.", "TASK single point with a search for lower states in our DFT code, 3 runs (195 atoms): 13 to 16 s each on one H100.", "r²SCAN displacements of hydrogen in our DFT code (195 atoms): 1,316 s on 16 vCPUs (AMD EPYC 9755)."]}